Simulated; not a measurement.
{"material": "amorphous SiO₂/largely crystalline HfO₂ with an oxide layer of 50% Nd and 50% W", "family": "dipole layers between amorphous silica and largely crystalline hafnia", "design": {"dopant": "W", "codopant": "Nd", "share": 50}, "added_cations_1e14_per_cm2": {"Nd": 3.63, "W": 3.63}, "method": "Learned potentials made this structure. NEP89 quenched the two films, and PET-MAD relaxed them, and then, with every mass set to 25 u, melted the middle of the stack at 5000 K, held it at 3200 K for 4.5 ps, cooled it to 1400 K in 9 ps and then to 100 K, and relaxed it. r²SCAN in our DFT code at 500 eV (PAW, Γ point, dipole correction) then relaxed it for up to 12 steps, towards 0.12 eV/Å. Atoms tagged 0 stayed where the potentials put them, and those tagged 2 moved as one body. The undoped stacks' and crystalline oxides' values were calculated beforehand in our DFT code, with the same PAW files. A threshold shift is the vacuum step of a blank, which is the same stack with a layer of HfO₂, less this stack's. The learned potential is poor for open 4f shells, so it melted La in place of Nd, and only the DFT relaxation tells the two apart. There Nd is trivalent, with its 4f electrons held in the core, so their levels are left out of the gap.", "check_against_measurements": "This method missed its check: for six elements, differences between mean shifts were 0.32 V off, where 0.25 was allowed and predicting no change gives 0.44. That supports a large change's direction, and not its size. The other quantities are unchecked. No measured shift was compared for Nd. No measured shift was compared for W.", "limits": "There is no silicon channel, gate metal or fixed charge, and the layer was put at the interface by hand. The potentials have no explicit long-range electrostatics. PET-MAD's energies favour large dipoles more than r²SCAN's do, so it probably exaggerates differences between layers. The slab's free faces can set its gap. The melt's height is fixed by an assumed volume for each oxide, which the added thickness mostly repeats.", "note": "This is one small glass. Its step scatters from glass to glass by 0.6 to 1.2 V, depending on the layer, so only the mean of many is a prediction. A state's shares are as our DFT code divides it among the atoms, and another division would give other shares.", "caution": "Some of these results are doubtful; see the notes after them.", "zero_of_the_shifts": "The blank only adds HfO₂ to HfO₂, which should shift nothing, yet its vacuum step lies 0.26 ± 0.05 V from that of the stack with no layer, for an unknown cause. So the zero of these shifts is unsure by about that much, and those from the blank were mostly more negative than the measured ones.", "threshold_shift_of_all_cells_V": {"mean": -0.322, "standard_error": 0.081, "cells": 128, "mean_from_the_stack_with_no_layer": -0.058}, "r2SCAN": {"vacuum_step_hafnia_less_silica_eV": 0.468, "slab_gap_eV": 1.989, "highest_filled_state_shares": {"Si": 0.0, "O": 0.95, "Hf": 0.04, "Nd": 0.0, "W": 0.0}, "lowest_empty_state_shares": {"Si": 0.03, "O": 0.37, "Hf": 0.0, "Nd": 0.01, "W": 0.59}, "threshold_shift_V": -2.49, "largest_force_left_eV_per_angstrom": 0.063, "dopants": {"Nd": {"effective_coordination_number": 5.32, "oxygen_bond_angstrom": 2.368, "share_of_its_oxygens_on_Si": 0.44, "share_of_its_oxygens_on_Hf": 0.4}, "W": {"effective_coordination_number": 4.42, "oxygen_bond_angstrom": 1.816, "share_of_its_oxygens_on_Si": 0.26, "share_of_its_oxygens_on_Hf": 0.32}}, "Si_O_Si_bridges": 40, "oxygens_on_one_Si": 16, "O_O_bonds": 0}, "structure_from_the_learned_potentials": {"cell_angstrom": [10.5, 10.5, 30.0], "elements": "Si O Si O Si O Si Si O O O Si O Si O O O Si O O O O Si O Si O O O O Si O O O O O O Si Si Si Si Si O O O O O Si O O O O O O O O O Si O O O Si Si O O O Si O Si O O Si Si O O Hf Hf O O Hf O Hf O O O O Hf Hf O Hf O Hf O O Hf O O O O O Hf O Hf O O O O Hf O O O O Hf O O Hf O O Hf Hf O O Hf O Hf Hf O Hf O O O Hf O O O Hf O O O O O O Hf Hf O Nd O O O O O O W O W Nd O O O O Nd O O O O W W O O O Nd", "tags": "01010000111111011111110110011001001011101000011110000010000101001101001012122112212112211222111221112121111122121111221112221212122122122212122211111111111111111111111111", "positions_angstrom": [[3.743, 9.258, 7.289], [8.543, 5.34, 13.311], [0.996, 9.025, 6.447], [2.999, 1.978, 10.388], [5.669, 6.847, 7.455], [3.729, 0.395, 7.502], [1.188, 6.043, 6.128], [9.689, 3.949, 5.896], [4.175, 2.97, 13.462], [0.634, 6.711, 13.125], [5.655, 1.742, 10.803], [8.648, 0.472, 8.951], [1.334, 7.75, 10.385], [10.426, 3.606, 11.283], [6.398, 7.084, 8.88], [5.444, 7.896, 16.463], [0.546, 3.902, 12.702], [7.788, 4.575, 12.146], [0.167, 4.558, 9.982], [8.157, 9.411, 8.722], [8.79, 3.361, 11.544], [7.136, 0.817, 12.839], [3.985, 4.706, 6.249], [6.434, 3.894, 12.71], [1.746, 1.18, 10.937], [5.349, 4.508, 5.323], [6.988, 3.467, 7.157], [8.73, 0.177, 10.597], [1.637, 7.62, 20.006], [10.188, 5.199, 8.562], [9.614, 4.097, 7.524], [10.317, 8.402, 18.4], [8.946, 6.193, 8.846], [3.477, 3.138, 6.488], [4.433, 4.014, 10.997], [4.702, 2.614, 8.569], [9.46, 2.197, 17.708], [7.721, 9.303, 10.321], [4.474, 2.619, 10.164], [4.295, 1.884, 7.185], [5.919, 0.54, 11.848], [2.595, 9.152, 6.139], [4.532, 5.652, 7.499], [8.241, 4.316, 5.191], [0.747, 9.041, 8.058], [0.37, 2.046, 10.828], [2.292, 0.092, 17.936], [6.282, 9.715, 10.92], [8.111, 7.821, 10.765], [8.18, 1.117, 6.153], [0.695, 7.567, 5.78], [9.844, 1.242, 8.162], [0.072, 10.287, 5.959], [0.232, 5.026, 5.31], [1.635, 10.275, 10.166], [2.716, 5.594, 5.724], [6.854, 4.629, 6.005], [5.634, 1.477, 6.372], [7.288, 1.22, 8.563], [7.869, 2.544, 17.709], [9.772, 1.103, 6.511], [4.859, 4.24, 12.575], [5.046, 8.304, 6.952], [3.22, 8.6, 8.682], [7.33, 5.387, 10.798], [7.681, 6.574, 9.778], [6.85, 6.189, 6.515], [1.754, 8.908, 9.305], [0.929, 5.877, 7.739], [10.278, 2.436, 5.712], [1.294, 2.552, 16.212], [7.044, 1.832, 7.067], [4.486, 0.403, 12.629], [3.054, 2.975, 22.796], [3.625, 9.916, 20.384], [1.805, 6.467, 24.383], [5.908, 4.722, 24.807], [9.505, 4.702, 21.22], [1.629, 7.443, 17.794], [0.658, 4.718, 24.809], [1.805, 2.969, 24.383], [6.5, 8.43, 13.933], [8.303, 2.969, 22.797], [4.225, 1.174, 21.2], [1.665, 10.411, 19.478], [9.717, 8.217, 23.279], [7.055, 2.97, 24.383], [8.045, 8.207, 16.498], [1.554, 4.142, 18.933], [0.66, 8.218, 24.803], [4.467, 8.221, 23.278], [5.582, 9.971, 22.993], [1.581, 5.171, 20.738], [6.943, 6.341, 20.769], [3.836, 0.22, 18.377], [0.66, 1.22, 24.806], [8.302, 6.472, 22.796], [6.867, 1.689, 20.603], [6.53, 0.106, 15.84], [9.134, 6.878, 17.61], [3.101, 4.723, 24.755], [10.436, 6.509, 20.534], [0.331, 6.466, 22.993], [5.27, 5.138, 16.799], [9.519, 1.097, 21.076], [9.859, 8.388, 21.181], [7.159, 10.087, 21.02], [8.077, 9.843, 19.351], [0.333, 2.97, 22.992], [3.051, 9.969, 22.795], [1.849, 1.465, 17.225], [9.718, 4.718, 23.28], [8.254, 5.213, 16.933], [4.636, 4.901, 21.12], [10.078, 9.943, 19.672], [6.814, 8.138, 21.326], [8.352, 1.223, 24.754], [1.804, 9.968, 24.38], [6.735, 4.36, 18.0], [2.917, 2.976, 19.652], [8.508, 6.642, 19.596], [9.718, 1.22, 23.279], [5.909, 1.22, 24.808], [7.053, 6.47, 24.382], [4.735, 2.96, 20.367], [3.102, 8.22, 24.753], [3.195, 6.447, 20.524], [3.102, 1.221, 24.748], [4.097, 8.143, 21.246], [8.349, 4.721, 24.751], [4.467, 4.721, 23.279], [7.131, 4.244, 20.02], [8.353, 8.22, 24.755], [8.302, 9.971, 22.797], [8.584, 2.907, 20.662], [5.581, 2.97, 22.994], [3.052, 6.47, 22.796], [5.91, 8.222, 24.806], [5.373, 2.886, 18.481], [0.329, 9.969, 22.993], [5.529, 9.885, 19.907], [4.47, 1.22, 23.277], [7.056, 9.97, 24.384], [5.581, 6.472, 22.992], [9.324, 1.055, 12.889], [8.951, 9.996, 14.547], [1.982, 9.291, 17.059], [9.804, 0.69, 18.058], [10.389, 9.369, 12.403], [3.706, 0.489, 15.117], [1.871, 0.884, 12.545], [1.096, 8.116, 12.222], [0.196, 6.822, 16.272], [4.594, 6.725, 17.501], [10.267, 5.106, 14.765], [2.998, 5.624, 18.578], [0.262, 5.862, 18.604], [3.763, 7.896, 18.723], [1.833, 2.292, 14.703], [6.175, 0.675, 18.107], [1.558, 4.02, 16.779], [10.119, 2.509, 16.183], [2.614, 8.644, 12.937], [5.894, 6.264, 18.951], [3.272, 1.403, 13.746], [7.464, 9.268, 15.184], [3.111, 6.826, 16.302], [10.077, 3.124, 18.948], [4.413, 5.638, 13.169], [4.274, 7.561, 14.336]]}, "structure_after_r2SCAN": {"cell_angstrom": [10.5, 10.5, 30.0], "elements": "Si O Si O Si O Si Si O O O Si O Si O O O Si O O O O Si O Si O O O O Si O O O O O O Si Si Si Si Si O O O O O Si O O O O O O O O O Si O O O Si Si O O O Si O Si O O Si Si O O Hf Hf O O Hf O Hf O O O O Hf Hf O Hf O Hf O O Hf O O O O O Hf O Hf O O O O Hf O O O O Hf O O Hf O O Hf Hf O O Hf O Hf Hf O Hf O O O Hf O O O Hf O O O O O O Hf Hf O Nd O O O O O O W O W Nd O O O O Nd O O O O W W O O O Nd", "tags": "01010000111111011111110110011001001011101000011110000010000101001101001012122112212112211222111221112121111122121111221112221212122122122212122211111111111111111111111111", "positions_angstrom": [[3.743, 9.258, 7.289], [8.508, 5.262, 13.24], [0.996, 9.025, 6.447], [2.977, 1.984, 10.355], [5.669, 6.847, 7.455], [3.729, 0.395, 7.502], [1.188, 6.043, 6.128], [9.689, 3.949, 5.896], [4.197, 2.89, 13.362], [0.438, 6.644, 13.003], [5.629, 1.7, 10.782], [8.649, 0.464, 8.945], [1.326, 7.71, 10.352], [10.4, 3.543, 11.254], [6.398, 7.084, 8.88], [5.484, 7.819, 16.202], [0.493, 3.8, 12.687], [7.772, 4.494, 12.086], [0.162, 4.522, 9.965], [8.177, 9.404, 8.683], [8.765, 3.282, 11.462], [7.158, 0.775, 12.766], [3.985, 4.706, 6.249], [6.426, 3.805, 12.637], [1.753, 1.143, 10.909], [5.349, 4.508, 5.323], [6.988, 3.467, 7.157], [8.744, 0.146, 10.573], [1.664, 7.506, 19.703], [10.188, 5.199, 8.562], [9.614, 4.097, 7.524], [10.321, 8.273, 18.143], [8.946, 6.193, 8.846], [3.477, 3.138, 6.488], [4.438, 4.011, 10.937], [4.702, 2.614, 8.569], [9.48, 2.062, 17.435], [7.741, 9.27, 10.285], [4.465, 2.597, 10.16], [4.295, 1.884, 7.185], [5.932, 0.482, 11.801], [2.595, 9.152, 6.139], [4.532, 5.652, 7.499], [8.241, 4.316, 5.191], [0.747, 9.041, 8.058], [0.36, 1.985, 10.804], [2.32, 0.016, 17.679], [6.29, 9.688, 10.824], [8.13, 7.795, 10.744], [8.18, 1.117, 6.153], [0.695, 7.567, 5.78], [9.844, 1.242, 8.162], [0.072, 10.287, 5.959], [0.232, 5.026, 5.31], [1.641, 10.268, 10.099], [2.716, 5.594, 5.724], [6.854, 4.629, 6.005], [5.634, 1.477, 6.372], [7.288, 1.22, 8.563], [7.897, 2.411, 17.445], [9.772, 1.103, 6.511], [4.864, 4.185, 12.52], [5.046, 8.304, 6.952], [3.22, 8.6, 8.682], [7.313, 5.334, 10.746], [7.675, 6.548, 9.779], [6.85, 6.189, 6.515], [1.751, 8.883, 9.305], [0.929, 5.877, 7.739], [10.278, 2.436, 5.712], [1.291, 2.476, 15.991], [7.044, 1.832, 7.067], [4.506, 0.251, 12.554], [3.068, 2.865, 22.491], [3.656, 9.832, 20.112], [1.82, 6.357, 24.078], [5.923, 4.612, 24.502], [9.531, 4.572, 20.912], [1.644, 7.351, 17.503], [0.673, 4.608, 24.504], [1.82, 2.859, 24.078], [6.513, 8.409, 13.69], [8.318, 2.859, 22.492], [4.255, 1.095, 20.894], [1.689, 10.315, 19.214], [9.732, 8.107, 22.974], [7.07, 2.86, 24.078], [8.057, 8.035, 16.223], [1.611, 4.035, 18.672], [0.675, 8.108, 24.498], [4.482, 8.111, 22.973], [5.597, 9.861, 22.688], [1.617, 5.062, 20.452], [6.912, 6.2, 20.518], [3.866, 0.134, 18.097], [0.675, 1.11, 24.501], [8.317, 6.363, 22.491], [6.863, 1.576, 20.277], [6.548, -0.018, 15.716], [9.144, 6.761, 17.391], [3.116, 4.613, 24.45], [10.451, 6.397, 20.251], [0.346, 6.356, 22.688], [5.309, 5.044, 16.483], [9.525, 0.983, 20.766], [9.867, 8.283, 20.876], [7.176, 9.947, 20.72], [8.091, 9.764, 19.036], [0.348, 2.86, 22.688], [3.066, 9.859, 22.49], [1.852, 1.428, 17.037], [9.732, 4.608, 22.975], [8.354, 5.065, 16.618], [4.732, 4.841, 20.809], [10.093, 9.838, 19.386], [6.828, 8.009, 21.011], [8.367, 1.113, 24.449], [1.819, 9.858, 24.075], [6.762, 4.254, 17.684], [3.042, 2.945, 19.349], [8.509, 6.485, 19.34], [9.733, 1.11, 22.974], [5.924, 1.11, 24.503], [7.068, 6.36, 24.077], [4.861, 2.872, 20.093], [3.117, 8.11, 24.448], [3.221, 6.35, 20.235], [3.116, 1.112, 24.443], [4.114, 8.037, 20.945], [8.364, 4.611, 24.446], [4.482, 4.611, 22.974], [7.135, 4.106, 19.715], [8.368, 8.11, 24.45], [8.316, 9.861, 22.492], [8.609, 2.798, 20.361], [5.596, 2.86, 22.689], [3.067, 6.36, 22.491], [5.925, 8.113, 24.501], [5.421, 2.799, 18.168], [0.344, 9.859, 22.688], [5.551, 9.771, 19.617], [4.484, 1.11, 22.972], [7.07, 9.86, 24.079], [5.596, 6.362, 22.687], [9.346, 0.987, 12.814], [8.97, 9.946, 14.42], [1.975, 9.224, 16.803], [9.851, 0.556, 17.741], [10.377, 9.367, 12.307], [3.767, 0.447, 15.055], [1.916, 0.752, 12.473], [1.024, 8.05, 12.19], [0.21, 6.743, 16.034], [4.62, 6.624, 17.217], [10.201, 4.985, 14.717], [3.014, 5.543, 18.26], [0.287, 5.745, 18.332], [3.821, 7.791, 18.438], [1.857, 2.179, 14.511], [6.196, 0.623, 17.908], [1.52, 3.968, 16.492], [10.119, 2.406, 15.895], [2.546, 8.495, 12.953], [5.943, 6.145, 18.626], [3.32, 1.313, 13.662], [7.473, 9.177, 14.993], [3.152, 6.764, 15.991], [10.121, 2.99, 18.653], [4.429, 5.59, 13.082], [4.348, 7.536, 14.134]]}, "notes_on_the_results": {"known_limit": "Where our DFT code holds a lanthanide's 4f shell in the core, it uses pslibrary's PAW files with an added f projector. That projector was set by agreement with VASP, so a repeat in VASP isn't wholly independent. "}, "run_times": ["melt and quench of 2 cells with the learned potential PET-MAD, 64 runs (170 atoms): 2,180 to 5,684 s each on 4 vCPUs (AMD EPYC, Intel Xeon).", "r²SCAN relaxation in our DFT code, 128 runs (170 atoms): 143 to 1,262 s each on 16 vCPUs (AMD EPYC, Intel Xeon).", "HSE06 single point in our DFT code, 4 runs (170 atoms): 430 to 771 s each on 16 vCPUs (AMD EPYC, Intel Xeon)."]}